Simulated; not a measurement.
{"formula": "SrMnPdAs2", "space_group": "I-4m2", "property": "altermagnetism and spin splitting", "method": {"name": "r²SCAN", "program": "dft", "known_error": "Its classing of a given order agreed with a second analysis for all 137 antiferromagnets in our tests, so it is as sure as the calculated order and structure."}, "notes": ["These values belong to the calculated collinear order, which may well not be the real one, and another order would have others.", "The remaining notes are on the crystal's structure and ground state.", "r²SCAN can give a metal moments that are too large, or that the real one lacks, and can choose the wrong order."], "caution": "The crystal's structure or ground state is in some doubt; see the notes after the results.", "values": {"is_altermagnet": false, "largest_spin_moment_within_a_sphere_μB": 3.86}, "structure": {"cell": {"a": 4.208, "c": 11.728}, "sites": [["Sr", "2a", 0, 0, 0], ["Mn", "2c", 0, 0.5, 0.25], ["Pd", "2d", 0, 0.5, 0.75], ["As", "4e", 0, 0, 0.3712]], "relaxed_in": "r²SCAN", "starting_structure": "a calculated one from the Alexandria database"}, "ground_state": {"method": "r²SCAN", "program": "dft", "energy_above_hull_meV_per_atom": 53, "magnetic_order": "antiferromagnetic"}, "notes_on_the_results": {"notes": ["In the calculated order, spins are parallel out to 5.95 Å, and opposed in half of the Mn–Mn pairs at 6.58 Å and in none at 8.42 Å. The real crystal's pattern can be another.", "It isn't an altermagnet, since a translation takes one spin's atoms to the other's, which makes the two spins' bands the same at every k-point. None of the orders that were searched is one.", "The remaining notes are on the crystal's structure and ground state.", "In its magnetic order, a distortion shifts atoms by up to 0.06 Å, which is averaged out in the structure that is given."]}}